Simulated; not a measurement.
{"material": "amorphous Sn₀.₉Al₀.₁O₁.₉₅ on GaN", "family": "amorphous insulators on GaN and silicon carbide", "design": {"channel": "GaN", "host": "Sn", "guest": "Al", "share": 0.1, "nitrogen": 0}, "what": "one periodic stack of amorphous Sn₀.₉Al₀.₁O₁.₉₅ and GaN(0001), with two interfaces", "formula": "Al4Ga120Sn36H18N120O87", "method": "Quenched from the melt with the learned potential PET-MAD, and partly relaxed in r²SCAN with the channel's inner planes held. The barriers use this stack's line-up, HSE06 edges for the channel, and dielectric-dependent PBE0 edges for the vibrating glass. The channel is two mirrored halves, whose backs are capped with hydrogen and face each other across a gap.", "check_against_measurements": {"summary": "Barriers for holes were compared with 18 photoemission values from three groups, mostly of simple oxides on GaN. A change of insulator within one group's values was 0.63 eV off, against 1.03 eV for predicting no change, but among the metal oxides alone it was hardly better than predicting no change. Barriers for electrons failed the same check (1.6 eV off, no better than no change), and oxynitrides, the interface's own dipole and the other properties are unchecked.", "properties": {"barrier for holes": {"bar": "missed, with an error in a change of 0.63 eV, where 0.5 was allowed and predicting no change gives 1.03", "least_change_taken_as_resolved": "0.65 eV"}}, "failed": {"barrier for electrons": "an error in a change of 1.63 eV, against a bar of 0.50 and 1.60 for predicting no change"}}, "known_limit": "Against 12 measured cases on GaN and SiC, ten of this method's conduction edges were within about 0.8 eV, as often high as low. MgO's was about 3 eV too low, and that of an oxide of Al and Ti 1.5 eV too high. So a change in the barrier for electrons between insulators was no better than predicting none.", "caveats": ["By our own rule, a cell is partly crystallised if its cations' strongest Bragg peak is over half a perfect crystal's. Glassy ones have 0.15 to 0.4 of it, and some lie between.", "The hybrid's gaps of these glasses can miss those of real films by about 2 eV either way. Silica's is 9.9 eV against a measured 8.9 (Afanas'ev and Stesmans, 2000), and MgO's barriers on GaN are 2.3 eV for holes and 0.1 for electrons, against a measured 1.2 and 2.8 (Supardan and colleagues, 2019)."], "quench_ps": 13.8, "partly_crystallised": false, "strongest_bragg_peak_of_the_cations": 0.28, "barriers_ev": {"electrons": -1.235, "holes": 1.333}, "r2scan_gap_at_one_k_point_ev": 1.131, "largest_force_left_ev_angstrom": 0.099, "structure_from_learned_potential": {"lattice_angstrom": [[9.567, 5.524, 0.0], [-9.567, 5.524, 0.0], [0.0, 0.0, 46.325]], "sites_fractional": [["Ga", 0.9948, 0.4994, 0.6061], ["Ga", 0.1639, 0.8333, 0.6045], ["Ga", 0.997, 0.0012, 0.6058], ["Ga", 0.1648, 0.3319, 0.6063], ["Ga", 0.3321, 0.667, 0.6037], ["Ga", 0.3319, 0.166, 0.6077], ["Ga", 0.4962, 0.4984, 0.605], ["Ga", 0.664, 0.8321, 0.6051], ["Ga", 0.498, 0.0022, 0.6052], ["Ga", 0.6639, 0.3321, 0.6059], ["Ga", 0.8308, 0.6669, 0.6037], ["Ga", 0.8312, 0.1676, 0.6064], ["N", 0.1625, 0.6641, 0.5915], ["N", 0.3303, 0.0012, 0.5916], ["N", 0.1661, 0.1654, 0.5924], ["N", 0.329, 0.4981, 0.5913], ["N", 0.4998, 0.836, 0.5912], ["N", 0.4969, 0.3318, 0.5922], ["N", 0.6625, 0.6644, 0.5911], ["N", 0.8298, 0.0008, 0.5919], ["N", 0.6659, 0.1662, 0.5916], ["N", 0.8292, 0.4987, 0.5912], ["N", 0.999, 0.8364, 0.5912], ["N", 0.9991, 0.3343, 0.5925], ["Ga", 0.1656, 0.6657, 0.5496], ["Ga", 0.3329, 0.0007, 0.5498], ["Ga", 0.1672, 0.1664, 0.5502], ["Ga", 0.3325, 0.4993, 0.5495], ["Ga", 0.5004, 0.8342, 0.5495], ["Ga", 0.4996, 0.3328, 0.5501], ["Ga", 0.6659, 0.6663, 0.5494], ["Ga", 0.833, 0.0004, 0.5499], ["Ga", 0.6668, 0.1664, 0.5498], ["Ga", 0.8326, 0.4994, 0.5496], ["Ga", 0.0002, 0.8344, 0.5494], ["Ga", 0.0001, 0.3335, 0.5502], ["N", 0.0, 0.5, 0.5358], ["N", 0.1667, 0.8333, 0.5358], ["N", 0.0, 0.0, 0.5358], ["N", 0.1667, 0.3333, 0.5358], ["N", 0.3333, 0.6667, 0.5358], ["N", 0.3333, 0.1667, 0.5358], ["N", 0.5, 0.5, 0.5358], ["N", 0.6667, 0.8333, 0.5358], ["N", 0.5, 0.0, 0.5358], ["N", 0.6667, 0.3333, 0.5358], ["N", 0.8333, 0.6667, 0.5358], ["N", 0.8333, 0.1667, 0.5358], ["Ga", 0.0, 0.5, 0.4935], ["Ga", 0.1667, 0.8333, 0.4935], ["Ga", 0.0, 0.0, 0.4935], ["Ga", 0.1667, 0.3333, 0.4935], ["Ga", 0.3333, 0.6667, 0.4935], ["Ga", 0.3333, 0.1667, 0.4935], ["Ga", 0.5, 0.5, 0.4935], ["Ga", 0.6667, 0.8333, 0.4935], ["Ga", 0.5, 0.0, 0.4935], ["Ga", 0.6667, 0.3333, 0.4935], ["Ga", 0.8333, 0.6667, 0.4935], ["Ga", 0.8333, 0.1667, 0.4935], ["N", 0.1667, 0.6667, 0.4797], ["N", 0.3333, 1.0, 0.4797], ["N", 0.1667, 0.1667, 0.4797], ["N", 0.3333, 0.5, 0.4797], ["N", 0.5, 0.8333, 0.4797], ["N", 0.5, 0.3333, 0.4797], ["N", 0.6667, 0.6667, 0.4797], ["N", 0.8333, 1.0, 0.4797], ["N", 0.6667, 0.1667, 0.4797], ["N", 0.8333, 0.5, 0.4797], ["N", 0.0, 0.8333, 0.4797], ["N", 1.0, 0.3333, 0.4797], ["Ga", 0.1667, 0.6667, 0.4375], ["Ga", 0.3333, 1.0, 0.4375], ["Ga", 0.1667, 0.1667, 0.4375], ["Ga", 0.3333, 0.5, 0.4375], ["Ga", 0.5, 0.8333, 0.4375], ["Ga", 0.5, 0.3333, 0.4375], ["Ga", 0.6667, 0.6667, 0.4375], ["Ga", 0.8333, 1.0, 0.4375], ["Ga", 0.6667, 0.1667, 0.4375], ["Ga", 0.8333, 0.5, 0.4375], ["Ga", 0.0, 0.8333, 0.4375], ["Ga", 1.0, 0.3333, 0.4375], ["N", 0.0, 0.5, 0.4237], ["N", 0.1667, 0.8333, 0.4237], ["N", 0.0, 0.0, 0.4237], ["N", 0.1667, 0.3333, 0.4237], ["N", 0.3333, 0.6667, 0.4237], ["N", 0.3333, 0.1667, 0.4237], ["N", 0.5, 0.5, 0.4237], ["N", 0.6667, 0.8333, 0.4237], ["N", 0.5, 0.0, 0.4237], ["N", 0.6667, 0.3333, 0.4237], ["N", 0.8333, 0.6667, 0.4237], ["N", 0.8333, 0.1667, 0.4237], ["Ga", 0.0, 0.5, 0.3814], ["Ga", 0.1667, 0.8333, 0.3814], ["Ga", 0.0, 0.0, 0.3814], ["Ga", 0.1667, 0.3333, 0.3814], ["Ga", 0.3333, 0.6667, 0.3814], ["Ga", 0.3333, 0.1667, 0.3814], ["Ga", 0.5, 0.5, 0.3814], ["Ga", 0.6667, 0.8333, 0.3814], ["Ga", 0.5, 0.0, 0.3814], ["Ga", 0.6667, 0.3333, 0.3814], ["Ga", 0.8333, 0.6667, 0.3814], ["Ga", 0.8333, 0.1667, 0.3814], ["N", 0.1667, 0.6667, 0.3676], ["N", 0.3333, 1.0, 0.3676], ["N", 0.1667, 0.1667, 0.3676], ["N", 0.3333, 0.5, 0.3676], ["N", 0.5, 0.8333, 0.3676], ["N", 0.5, 0.3333, 0.3676], ["N", 0.6667, 0.6667, 0.3676], ["N", 0.8333, 1.0, 0.3676], ["N", 0.6667, 0.1667, 0.3676], ["N", 0.8333, 0.5, 0.3676], ["N", 0.0, 0.8333, 0.3676], ["N", 1.0, 0.3333, 0.3676], ["H", 0.3333, 1.0, 0.3456], ["H", 0.1667, 0.1667, 0.3456], ["H", 0.3333, 0.5, 0.3456], ["H", 0.5, 0.8333, 0.3456], ["H", 0.6667, 0.6667, 0.3456], ["H", 0.6667, 0.1667, 0.3456], ["H", 0.8333, 0.5, 0.3456], ["H", 0.0, 0.8333, 0.3456], ["H", 1.0, 0.3333, 0.3456], ["Ga", 0.9996, 0.5003, 0.9978], ["Ga", 0.165, 0.8329, 0.9981], ["Ga", 0.9995, 0.9981, 0.9986], ["Ga", 0.1674, 0.3347, 0.9995], ["Ga", 0.3344, 0.6647, 0.0007], ["Ga", 0.3321, 0.1636, 0.0008], ["Ga", 0.5017, 0.4983, 0.0001], ["Ga", 0.6707, 0.8359, 0.0011], ["Ga", 0.4964, 0.9982, 0.0014], ["Ga", 0.671, 0.3354, 0.9994], ["Ga", 0.835, 0.6663, 0.9977], ["Ga", 0.8364, 0.1675, 0.9987], ["N", 0.1664, 0.6651, 0.0126], ["N", 0.3298, 0.9975, 0.0148], ["N", 0.1668, 0.168, 0.0132], ["N", 0.3348, 0.4985, 0.0141], ["N", 0.5005, 0.832, 0.0145], ["N", 0.5016, 0.3314, 0.0138], ["N", 0.6674, 0.6661, 0.0132], ["N", 0.8358, 0.0032, 0.0143], ["N", 0.6683, 0.1662, 0.0128], ["N", 0.8361, 0.5006, 0.0136], ["N", 0.9991, 0.8319, 0.0135], ["N", 0.0007, 0.3352, 0.0131], ["Ga", 0.166, 0.6664, 0.0551], ["Ga", 0.3322, 0.9991, 0.0562], ["Ga", 0.1662, 0.1666, 0.0554], ["Ga", 0.3336, 0.4996, 0.0559], ["Ga", 0.5001, 0.833, 0.0561], ["Ga", 0.5004, 0.333, 0.0558], ["Ga", 0.6674, 0.6666, 0.0554], ["Ga", 0.8343, 0.001, 0.0558], ["Ga", 0.6675, 0.1671, 0.0554], ["Ga", 0.8341, 0.5006, 0.0554], ["Ga", 0.9998, 0.833, 0.0551], ["Ga", 0.0, 0.3339, 0.0553], ["N", 0.0, 0.5, 0.0699], ["N", 0.1667, 0.8333, 0.0699], ["N", 0.0, 0.0, 0.0699], ["N", 0.1667, 0.3333, 0.0699], ["N", 0.3333, 0.6667, 0.0699], ["N", 0.3333, 0.1667, 0.0699], ["N", 0.5, 0.5, 0.0699], ["N", 0.6667, 0.8333, 0.0699], ["N", 0.5, 0.0, 0.0699], ["N", 0.6667, 0.3333, 0.0699], ["N", 0.8333, 0.6667, 0.0699], ["N", 0.8333, 0.1667, 0.0699], ["Ga", 0.0, 0.5, 0.1121], ["Ga", 0.1667, 0.8333, 0.1121], ["Ga", 0.0, 0.0, 0.1121], ["Ga", 0.1667, 0.3333, 0.1121], ["Ga", 0.3333, 0.6667, 0.1121], ["Ga", 0.3333, 0.1667, 0.1121], ["Ga", 0.5, 0.5, 0.1121], ["Ga", 0.6667, 0.8333, 0.1121], ["Ga", 0.5, 0.0, 0.1121], ["Ga", 0.6667, 0.3333, 0.1121], ["Ga", 0.8333, 0.6667, 0.1121], ["Ga", 0.8333, 0.1667, 0.1121], ["N", 0.1667, 0.6667, 0.1259], ["N", 0.3333, 1.0, 0.1259], ["N", 0.1667, 0.1667, 0.1259], ["N", 0.3333, 0.5, 0.1259], ["N", 0.5, 0.8333, 0.1259], ["N", 0.5, 0.3333, 0.1259], ["N", 0.6667, 0.6667, 0.1259], ["N", 0.8333, 1.0, 0.1259], ["N", 0.6667, 0.1667, 0.1259], ["N", 0.8333, 0.5, 0.1259], ["N", 0.0, 0.8333, 0.1259], ["N", 1.0, 0.3333, 0.1259], ["Ga", 0.1667, 0.6667, 0.1682], ["Ga", 0.3333, 1.0, 0.1682], ["Ga", 0.1667, 0.1667, 0.1682], ["Ga", 0.3333, 0.5, 0.1682], ["Ga", 0.5, 0.8333, 0.1682], ["Ga", 0.5, 0.3333, 0.1682], ["Ga", 0.6667, 0.6667, 0.1682], ["Ga", 0.8333, 1.0, 0.1682], ["Ga", 0.6667, 0.1667, 0.1682], ["Ga", 0.8333, 0.5, 0.1682], ["Ga", 0.0, 0.8333, 0.1682], ["Ga", 1.0, 0.3333, 0.1682], ["N", 0.0, 0.5, 0.182], ["N", 0.1667, 0.8333, 0.182], ["N", 0.0, 0.0, 0.182], ["N", 0.1667, 0.3333, 0.182], ["N", 0.3333, 0.6667, 0.182], ["N", 0.3333, 0.1667, 0.182], ["N", 0.5, 0.5, 0.182], ["N", 0.6667, 0.8333, 0.182], ["N", 0.5, 0.0, 0.182], ["N", 0.6667, 0.3333, 0.182], ["N", 0.8333, 0.6667, 0.182], ["N", 0.8333, 0.1667, 0.182], ["Ga", 0.0, 0.5, 0.2243], ["Ga", 0.1667, 0.8333, 0.2243], ["Ga", 0.0, 0.0, 0.2243], ["Ga", 0.1667, 0.3333, 0.2243], ["Ga", 0.3333, 0.6667, 0.2243], ["Ga", 0.3333, 0.1667, 0.2243], ["Ga", 0.5, 0.5, 0.2243], ["Ga", 0.6667, 0.8333, 0.2243], ["Ga", 0.5, 0.0, 0.2243], ["Ga", 0.6667, 0.3333, 0.2243], ["Ga", 0.8333, 0.6667, 0.2243], ["Ga", 0.8333, 0.1667, 0.2243], ["N", 0.1667, 0.6667, 0.2381], ["N", 0.3333, 1.0, 0.2381], ["N", 0.1667, 0.1667, 0.2381], ["N", 0.3333, 0.5, 0.2381], ["N", 0.5, 0.8333, 0.2381], ["N", 0.5, 0.3333, 0.2381], ["N", 0.6667, 0.6667, 0.2381], ["N", 0.8333, 1.0, 0.2381], ["N", 0.6667, 0.1667, 0.2381], ["N", 0.8333, 0.5, 0.2381], ["N", 0.0, 0.8333, 0.2381], ["N", 1.0, 0.3333, 0.2381], ["H", 0.3333, 1.0, 0.2601], ["H", 0.1667, 0.1667, 0.2601], ["H", 0.3333, 0.5, 0.2601], ["H", 0.5, 0.8333, 0.2601], ["H", 0.6667, 0.6667, 0.2601], ["H", 0.6667, 0.1667, 0.2601], ["H", 0.8333, 0.5, 0.2601], ["H", 0.0, 0.8333, 0.2601], ["H", 1.0, 0.3333, 0.2601], ["Sn", 0.3456, 0.4981, 0.9354], ["O", 0.2856, 0.2036, 0.7588], ["O", 0.9716, 0.2867, 0.8547], ["O", 0.5043, 0.6788, 0.9156], ["O", 0.1714, 0.37, 0.9598], ["O", 0.8444, 0.3647, 0.8185], ["Sn", 0.9498, 0.6767, 0.7554], ["Sn", 0.1319, 0.198, 0.7388], ["O", 0.4789, 0.4642, 0.9604], ["Sn", 0.0615, 0.9819, 0.8167], ["Sn", 0.8191, 0.3389, 0.6728], ["O", 0.3421, 0.4596, 0.7908], ["O", 0.647, 0.1872, 0.8623], ["O", 0.3808, 0.9773, 0.6991], ["O", 0.67, 0.9939, 0.9164], ["O", 0.8076, 0.725, 0.7389], ["O", 0.1295, 0.4933, 0.8136], ["Sn", 0.8318, 0.8282, 0.6696], ["Sn", 0.0866, 0.6548, 0.8232], ["O", 0.8648, 0.1787, 0.9583], ["Sn", 0.4588, 0.8292, 0.8309], ["O", 0.8365, 0.982, 0.695], ["Sn", 0.8359, 0.3665, 0.8632], ["Sn", 0.9831, 0.8435, 0.8816], ["Sn", 0.4941, 0.6609, 0.6692], ["O", 0.4937, 0.3337, 0.6929], ["O", 0.6454, 0.4402, 0.9099], ["Sn", 0.9921, 0.6705, 0.67], ["O", 0.0603, 0.0389, 0.8586], ["O", 0.541, 0.5515, 0.8679], ["O", 0.9891, 0.3382, 0.6933], ["Al", 0.7362, 0.7491, 0.8181], ["O", 0.4083, 0.9707, 0.8517], ["O", 0.658, 0.6672, 0.6912], ["O", 0.8717, 0.3777, 0.907], ["Sn", 0.9855, 0.1667, 0.6713], ["O", 0.1603, 0.3051, 0.6459], ["Sn", 0.008, 0.3418, 0.9329], ["O", 0.6656, 0.1997, 0.6964], ["O", 0.8672, 0.2041, 0.7765], ["O", 0.3292, 0.5054, 0.6918], ["O", 0.9275, 0.6167, 0.7974], ["O", 0.4687, 0.4942, 0.6444], ["O", 0.463, 0.969, 0.9627], ["O", 0.2514, 0.3524, 0.8566], ["O", 0.3474, 0.3328, 0.9145], ["O", 0.0402, 0.5587, 0.8617], ["Sn", 0.2012, 0.1899, 0.8869], ["Sn", 0.3306, 0.8326, 0.667], ["Sn", 0.5413, 0.0247, 0.8888], ["O", 0.3409, 0.1504, 0.9609], ["O", 0.969, 0.005, 0.6453], ["O", 0.657, 0.3071, 0.6449], ["Sn", 0.7781, 0.8992, 0.7373], ["O", 0.9249, 0.6609, 0.8989], ["Al", 0.2795, 0.9254, 0.7829], ["O", 0.8757, 0.8781, 0.7989], ["O", 0.8177, 0.5103, 0.6921], ["O", 0.7528, 0.4776, 0.7558], ["O", 0.9812, 0.4858, 0.957], ["O", 0.4193, 0.2441, 0.8695], ["O", 0.3453, 0.1803, 0.6483], ["O", 0.473, 0.0055, 0.6445], ["O", 0.995, 0.998, 0.96], ["Sn", 0.2987, 0.9728, 0.9354], ["O", 0.0181, 0.5634, 0.7372], ["O", 0.9633, 0.4993, 0.6457], ["Sn", 0.1421, 0.5189, 0.7154], ["O", 0.1563, 0.8266, 0.959], ["O", 0.9663, 0.0308, 0.7497], ["O", 0.1635, 0.6675, 0.6869], ["O", 0.6107, 0.9839, 0.8096], ["Al", 0.5736, 0.4135, 0.8755], ["O", 0.4338, 0.325, 0.8173], ["Sn", 0.4995, 0.3067, 0.9384], ["O", 0.3611, 0.6604, 0.9608], ["Sn", 0.4035, 0.5664, 0.7533], ["O", 0.1845, 0.4779, 0.9078], ["O", 0.5619, 0.7256, 0.8167], ["O", 0.4846, 0.8165, 0.6899], ["Sn", 0.165, 0.4709, 0.8639], ["O", 0.1528, 0.1924, 0.6958], ["O", 0.6766, 0.0238, 0.7396], ["Sn", 0.8565, 0.01, 0.9362], ["O", 0.7038, 0.4378, 0.8499], ["O", 0.276, 0.0544, 0.8075], ["O", 0.495, 0.4695, 0.7397], ["O", 0.6633, 0.8079, 0.6446], ["O", 0.9827, 0.8181, 0.6913], ["O", 0.8312, 0.8664, 0.9057], ["Sn", 0.7256, 0.443, 0.8013], ["O", 0.313, 0.6766, 0.739], ["Sn", 0.6486, 0.7559, 0.8839], ["Sn", 0.6664, 0.5171, 0.7189], ["O", 0.1635, 0.8164, 0.644], ["O", 0.1095, 0.1888, 0.8034], ["O", 0.3779, 0.8633, 0.911], ["O", 0.6803, 0.8662, 0.9617], ["O", 0.4714, 0.1321, 0.9154], ["O", 0.2786, 0.7907, 0.806], ["O", 0.653, 0.5728, 0.8065], ["O", 0.1853, 0.4006, 0.7425], ["Sn", 0.3299, 0.3355, 0.6723], ["O", 0.356, 0.6896, 0.6428], ["O", 0.5804, 0.8774, 0.8668], ["O", 0.6758, 0.3483, 0.9596], ["O", 0.3461, 0.6282, 0.848], ["O", 0.4361, 0.9834, 0.7624], ["O", 0.8207, 0.6508, 0.9591], ["Sn", 0.6584, 0.108, 0.7776], ["O", 0.847, 0.1915, 0.6465], ["O", 0.7944, 0.7771, 0.8545], ["O", 0.5853, 0.2283, 0.7966], ["O", 0.5717, 0.7679, 0.7464], ["O", 0.8501, 0.6884, 0.6427], ["O", 0.1685, 0.9968, 0.9039], ["Al", 0.2943, 0.2709, 0.7929], ["Sn", 0.8419, 0.527, 0.9324], ["Sn", 0.5064, 0.8385, 0.9407], ["O", 0.0183, 0.1802, 0.9108], ["Sn", 0.9848, 0.2923, 0.8102], ["O", 0.0608, 0.816, 0.8403], ["Sn", 0.4453, 0.5171, 0.8293], ["Sn", 0.4628, 0.1624, 0.8349], ["O", 0.1141, 0.8562, 0.7683], ["Sn", 0.471, 0.8845, 0.7295], ["Sn", 0.4983, 0.1652, 0.6744]]}, "structure_after_r2scan": {"lattice_angstrom": [[9.567, 5.524, 0.0], [-9.567, 5.524, 0.0], [0.0, 0.0, 46.325]], "sites_fractional": [["Ga", 0.996, 0.4988, 0.6061], ["Ga", 0.1651, 0.8331, 0.6048], ["Ga", 0.9982, 0.0008, 0.6058], ["Ga", 0.1659, 0.3317, 0.6063], ["Ga", 0.3328, 0.6666, 0.6041], ["Ga", 0.3329, 0.1656, 0.6076], ["Ga", 0.4974, 0.4981, 0.6049], ["Ga", 0.6652, 0.8319, 0.6053], ["Ga", 0.499, 0.0016, 0.6053], ["Ga", 0.6649, 0.332, 0.606], ["Ga", 0.8316, 0.6662, 0.6039], ["Ga", 0.8321, 0.1671, 0.6065], ["N", 0.1636, 0.6641, 0.5918], ["N", 0.3314, 0.0008, 0.5919], ["N", 0.1671, 0.1654, 0.5925], ["N", 0.33, 0.4981, 0.5916], ["N", 0.5007, 0.8355, 0.5916], ["N", 0.4981, 0.3315, 0.5923], ["N", 0.6637, 0.6646, 0.5913], ["N", 0.8311, 0.0006, 0.5921], ["N", 0.6668, 0.166, 0.5919], ["N", 0.8304, 0.4983, 0.5915], ["N", 1.0, 0.8358, 0.5915], ["N", 1.0, 0.3338, 0.5927], ["Ga", 0.1659, 0.666, 0.5496], ["Ga", 0.3331, 0.0007, 0.5498], ["Ga", 0.1672, 0.1664, 0.5501], ["Ga", 0.3325, 0.4993, 0.5495], ["Ga", 0.5006, 0.8343, 0.5495], ["Ga", 0.4997, 0.3327, 0.55], ["Ga", 0.6661, 0.6663, 0.5493], ["Ga", 0.833, 0.0004, 0.5498], ["Ga", 0.667, 0.1665, 0.5498], ["Ga", 0.8327, 0.4994, 0.5495], ["Ga", 0.0004, 0.8343, 0.5495], ["Ga", 0.0002, 0.3336, 0.5501], ["N", 0.0, 0.5, 0.5358], ["N", 0.1667, 0.8333, 0.5358], ["N", 0.0, 0.0, 0.5358], ["N", 0.1667, 0.3333, 0.5358], ["N", 0.3333, 0.6667, 0.5358], ["N", 0.3333, 0.1667, 0.5358], ["N", 0.5, 0.5, 0.5358], ["N", 0.6667, 0.8333, 0.5358], ["N", 0.5, 0.0, 0.5358], ["N", 0.6667, 0.3333, 0.5358], ["N", 0.8333, 0.6667, 0.5358], ["N", 0.8333, 0.1667, 0.5358], ["Ga", 0.0, 0.5, 0.4935], ["Ga", 0.1667, 0.8333, 0.4935], ["Ga", 0.0, 0.0, 0.4935], ["Ga", 0.1667, 0.3333, 0.4935], ["Ga", 0.3333, 0.6667, 0.4935], ["Ga", 0.3333, 0.1667, 0.4935], ["Ga", 0.5, 0.5, 0.4935], ["Ga", 0.6667, 0.8333, 0.4935], ["Ga", 0.5, 0.0, 0.4935], ["Ga", 0.6667, 0.3333, 0.4935], ["Ga", 0.8333, 0.6667, 0.4935], ["Ga", 0.8333, 0.1667, 0.4935], ["N", 0.1667, 0.6667, 0.4797], ["N", 0.3333, 1.0, 0.4797], ["N", 0.1667, 0.1667, 0.4797], ["N", 0.3333, 0.5, 0.4797], ["N", 0.5, 0.8333, 0.4797], ["N", 0.5, 0.3333, 0.4797], ["N", 0.6667, 0.6667, 0.4797], ["N", 0.8333, 1.0, 0.4797], ["N", 0.6667, 0.1667, 0.4797], ["N", 0.8333, 0.5, 0.4797], ["N", 0.0, 0.8333, 0.4797], ["N", 1.0, 0.3333, 0.4797], ["Ga", 0.1667, 0.6667, 0.4375], ["Ga", 0.3333, 1.0, 0.4375], ["Ga", 0.1667, 0.1667, 0.4375], ["Ga", 0.3333, 0.5, 0.4375], ["Ga", 0.5, 0.8333, 0.4375], ["Ga", 0.5, 0.3333, 0.4375], ["Ga", 0.6667, 0.6667, 0.4375], ["Ga", 0.8333, 1.0, 0.4375], ["Ga", 0.6667, 0.1667, 0.4375], ["Ga", 0.8333, 0.5, 0.4375], ["Ga", 0.0, 0.8333, 0.4375], ["Ga", 1.0, 0.3333, 0.4375], ["N", 0.0, 0.5, 0.4237], ["N", 0.1667, 0.8333, 0.4237], ["N", 0.0, 0.0, 0.4237], ["N", 0.1667, 0.3333, 0.4237], ["N", 0.3333, 0.6667, 0.4237], ["N", 0.3333, 0.1667, 0.4237], ["N", 0.5, 0.5, 0.4237], ["N", 0.6667, 0.8333, 0.4237], ["N", 0.5, 0.0, 0.4237], ["N", 0.6667, 0.3333, 0.4237], ["N", 0.8333, 0.6667, 0.4237], ["N", 0.8333, 0.1667, 0.4237], ["Ga", 0.0, 0.5, 0.3814], ["Ga", 0.1667, 0.8333, 0.3814], ["Ga", 0.0, 0.0, 0.3814], ["Ga", 0.1667, 0.3333, 0.3814], ["Ga", 0.3333, 0.6667, 0.3814], ["Ga", 0.3333, 0.1667, 0.3814], ["Ga", 0.5, 0.5, 0.3814], ["Ga", 0.6667, 0.8333, 0.3814], ["Ga", 0.5, 0.0, 0.3814], ["Ga", 0.6667, 0.3333, 0.3814], ["Ga", 0.8333, 0.6667, 0.3814], ["Ga", 0.8333, 0.1667, 0.3814], ["N", 0.1667, 0.6667, 0.3676], ["N", 0.3333, 1.0, 0.3676], ["N", 0.1667, 0.1667, 0.3676], ["N", 0.3333, 0.5, 0.3676], ["N", 0.5, 0.8333, 0.3676], ["N", 0.5, 0.3333, 0.3676], ["N", 0.6667, 0.6667, 0.3676], ["N", 0.8333, 1.0, 0.3676], ["N", 0.6667, 0.1667, 0.3676], ["N", 0.8333, 0.5, 0.3676], ["N", 0.0, 0.8333, 0.3676], ["N", 1.0, 0.3333, 0.3676], ["H", 0.3333, 1.0, 0.3456], ["H", 0.1667, 0.1667, 0.3456], ["H", 0.3333, 0.5, 0.3456], ["H", 0.5, 0.8333, 0.3456], ["H", 0.6667, 0.6667, 0.3456], ["H", 0.6667, 0.1667, 0.3456], ["H", 0.8333, 0.5, 0.3456], ["H", 0.0, 0.8333, 0.3456], ["H", 1.0, 0.3333, 0.3456], ["Ga", 0.0006, 0.5017, 0.9985], ["Ga", 0.1665, 0.8342, 0.9986], ["Ga", 0.0009, 0.9995, 0.999], ["Ga", 0.1685, 0.3362, 0.9999], ["Ga", 0.336, 0.6663, 0.0012], ["Ga", 0.3336, 0.1649, 0.0013], ["Ga", 0.5024, 0.4993, 0.0007], ["Ga", 0.6721, 0.8373, 0.0016], ["Ga", 0.4978, 0.9993, 0.002], ["Ga", 0.672, 0.3367, 0.9998], ["Ga", 0.8359, 0.6674, 0.9982], ["Ga", 0.838, 0.169, 0.9993], ["N", 0.1678, 0.6664, 0.0127], ["N", 0.3313, 0.9988, 0.015], ["N", 0.1682, 0.1694, 0.0132], ["N", 0.3358, 0.4997, 0.0143], ["N", 0.5021, 0.8333, 0.0147], ["N", 0.5029, 0.3325, 0.014], ["N", 0.6684, 0.6674, 0.0133], ["N", 0.8374, 0.0046, 0.0144], ["N", 0.6697, 0.1675, 0.0128], ["N", 0.837, 0.5017, 0.0138], ["N", 0.0005, 0.8333, 0.0135], ["N", 0.002, 0.3365, 0.0133], ["Ga", 0.1662, 0.6666, 0.0553], ["Ga", 0.3322, 0.9992, 0.0564], ["Ga", 0.1664, 0.1668, 0.0556], ["Ga", 0.3336, 0.4997, 0.0562], ["Ga", 0.5003, 0.8331, 0.0564], ["Ga", 0.5006, 0.3331, 0.056], ["Ga", 0.6675, 0.6667, 0.0557], ["Ga", 0.8345, 0.0012, 0.0561], ["Ga", 0.6676, 0.1672, 0.0555], ["Ga", 0.8342, 0.5008, 0.0556], ["Ga", 0.9999, 0.8332, 0.0553], ["Ga", 0.0002, 0.3341, 0.0556], ["N", 0.0, 0.5, 0.0699], ["N", 0.1667, 0.8333, 0.0699], ["N", 0.0, 0.0, 0.0699], ["N", 0.1667, 0.3333, 0.0699], ["N", 0.3333, 0.6667, 0.0699], ["N", 0.3333, 0.1667, 0.0699], ["N", 0.5, 0.5, 0.0699], ["N", 0.6667, 0.8333, 0.0699], ["N", 0.5, 0.0, 0.0699], ["N", 0.6667, 0.3333, 0.0699], ["N", 0.8333, 0.6667, 0.0699], ["N", 0.8333, 0.1667, 0.0699], ["Ga", 0.0, 0.5, 0.1121], ["Ga", 0.1667, 0.8333, 0.1121], ["Ga", 0.0, 0.0, 0.1121], ["Ga", 0.1667, 0.3333, 0.1121], ["Ga", 0.3333, 0.6667, 0.1121], ["Ga", 0.3333, 0.1667, 0.1121], ["Ga", 0.5, 0.5, 0.1121], ["Ga", 0.6667, 0.8333, 0.1121], ["Ga", 0.5, 0.0, 0.1121], ["Ga", 0.6667, 0.3333, 0.1121], ["Ga", 0.8333, 0.6667, 0.1121], ["Ga", 0.8333, 0.1667, 0.1121], ["N", 0.1667, 0.6667, 0.1259], ["N", 0.3333, 1.0, 0.1259], ["N", 0.1667, 0.1667, 0.1259], ["N", 0.3333, 0.5, 0.1259], ["N", 0.5, 0.8333, 0.1259], ["N", 0.5, 0.3333, 0.1259], ["N", 0.6667, 0.6667, 0.1259], ["N", 0.8333, 1.0, 0.1259], ["N", 0.6667, 0.1667, 0.1259], ["N", 0.8333, 0.5, 0.1259], ["N", 0.0, 0.8333, 0.1259], ["N", 1.0, 0.3333, 0.1259], ["Ga", 0.1667, 0.6667, 0.1682], ["Ga", 0.3333, 1.0, 0.1682], ["Ga", 0.1667, 0.1667, 0.1682], ["Ga", 0.3333, 0.5, 0.1682], ["Ga", 0.5, 0.8333, 0.1682], ["Ga", 0.5, 0.3333, 0.1682], ["Ga", 0.6667, 0.6667, 0.1682], ["Ga", 0.8333, 1.0, 0.1682], ["Ga", 0.6667, 0.1667, 0.1682], ["Ga", 0.8333, 0.5, 0.1682], ["Ga", 0.0, 0.8333, 0.1682], ["Ga", 1.0, 0.3333, 0.1682], ["N", 0.0, 0.5, 0.182], ["N", 0.1667, 0.8333, 0.182], ["N", 0.0, 0.0, 0.182], ["N", 0.1667, 0.3333, 0.182], ["N", 0.3333, 0.6667, 0.182], ["N", 0.3333, 0.1667, 0.182], ["N", 0.5, 0.5, 0.182], ["N", 0.6667, 0.8333, 0.182], ["N", 0.5, 0.0, 0.182], ["N", 0.6667, 0.3333, 0.182], ["N", 0.8333, 0.6667, 0.182], ["N", 0.8333, 0.1667, 0.182], ["Ga", 0.0, 0.5, 0.2243], ["Ga", 0.1667, 0.8333, 0.2243], ["Ga", 0.0, 0.0, 0.2243], ["Ga", 0.1667, 0.3333, 0.2243], ["Ga", 0.3333, 0.6667, 0.2243], ["Ga", 0.3333, 0.1667, 0.2243], ["Ga", 0.5, 0.5, 0.2243], ["Ga", 0.6667, 0.8333, 0.2243], ["Ga", 0.5, 0.0, 0.2243], ["Ga", 0.6667, 0.3333, 0.2243], ["Ga", 0.8333, 0.6667, 0.2243], ["Ga", 0.8333, 0.1667, 0.2243], ["N", 0.1667, 0.6667, 0.2381], ["N", 0.3333, 1.0, 0.2381], ["N", 0.1667, 0.1667, 0.2381], ["N", 0.3333, 0.5, 0.2381], ["N", 0.5, 0.8333, 0.2381], ["N", 0.5, 0.3333, 0.2381], ["N", 0.6667, 0.6667, 0.2381], ["N", 0.8333, 1.0, 0.2381], ["N", 0.6667, 0.1667, 0.2381], ["N", 0.8333, 0.5, 0.2381], ["N", 0.0, 0.8333, 0.2381], ["N", 1.0, 0.3333, 0.2381], ["H", 0.3333, 1.0, 0.2601], ["H", 0.1667, 0.1667, 0.2601], ["H", 0.3333, 0.5, 0.2601], ["H", 0.5, 0.8333, 0.2601], ["H", 0.6667, 0.6667, 0.2601], ["H", 0.6667, 0.1667, 0.2601], ["H", 0.8333, 0.5, 0.2601], ["H", 0.0, 0.8333, 0.2601], ["H", 1.0, 0.3333, 0.2601], ["Sn", 0.3482, 0.5024, 0.9358], ["O", 0.2881, 0.2047, 0.7593], ["O", 0.9743, 0.2924, 0.8549], ["O", 0.5085, 0.6823, 0.9159], ["O", 0.1737, 0.3756, 0.9602], ["O", 0.8469, 0.3703, 0.8186], ["Sn", 0.9528, 0.676, 0.7556], ["Sn", 0.1356, 0.1969, 0.7385], ["O", 0.479, 0.4658, 0.9609], ["Sn", 0.0657, 0.9873, 0.8179], ["Sn", 0.8222, 0.3364, 0.6727], ["O", 0.3454, 0.4644, 0.7906], ["O", 0.6509, 0.1913, 0.8628], ["O", 0.3842, 0.9769, 0.6997], ["O", 0.6738, 0.0002, 0.9168], ["O", 0.8108, 0.7258, 0.7397], ["O", 0.1326, 0.4998, 0.8136], ["Sn", 0.8345, 0.8269, 0.6696], ["Sn", 0.0893, 0.6605, 0.8234], ["O", 0.8684, 0.1831, 0.9587], ["Sn", 0.4619, 0.8341, 0.8316], ["O", 0.8427, 0.9816, 0.6956], ["Sn", 0.838, 0.3711, 0.8634], ["Sn", 0.9863, 0.8482, 0.8823], ["Sn", 0.4974, 0.6601, 0.6692], ["O", 0.4947, 0.3306, 0.6936], ["O", 0.6471, 0.4458, 0.9101], ["Sn", 0.9942, 0.6684, 0.6698], ["O", 0.0611, 0.0437, 0.8594], ["O", 0.5423, 0.5553, 0.8679], ["O", 0.9914, 0.3361, 0.6939], ["Al", 0.739, 0.7531, 0.8184], ["O", 0.4118, 0.9758, 0.8524], ["O", 0.6609, 0.6665, 0.6917], ["O", 0.874, 0.382, 0.9071], ["Sn", 0.9898, 0.166, 0.6712], ["O", 0.1633, 0.305, 0.6462], ["Sn", 0.0103, 0.3466, 0.9334], ["O", 0.6678, 0.1974, 0.6965], ["O", 0.8677, 0.2042, 0.7776], ["O", 0.3368, 0.5044, 0.6927], ["O", 0.9281, 0.6228, 0.7982], ["O", 0.472, 0.4937, 0.6446], ["O", 0.4651, 0.9704, 0.9632], ["O", 0.2538, 0.3583, 0.8577], ["O", 0.349, 0.3366, 0.915], ["O", 0.0425, 0.5644, 0.862], ["Sn", 0.2016, 0.1944, 0.8877], ["Sn", 0.3329, 0.8313, 0.6676], ["Sn", 0.5452, 0.0295, 0.8893], ["O", 0.345, 0.1533, 0.9613], ["O", 0.9724, 0.0035, 0.6457], ["O", 0.6601, 0.3071, 0.6453], ["Sn", 0.7831, 0.9005, 0.7377], ["O", 0.9308, 0.6675, 0.8999], ["Al", 0.2824, 0.9285, 0.7832], ["O", 0.8806, 0.8834, 0.7999], ["O", 0.824, 0.5079, 0.6932], ["O", 0.7552, 0.4771, 0.7562], ["O", 0.9816, 0.4883, 0.9575], ["O", 0.421, 0.2472, 0.87], ["O", 0.3478, 0.1797, 0.6484], ["O", 0.4744, 0.0036, 0.6449], ["O", 0.9972, 0.0034, 0.9604], ["Sn", 0.3035, 0.9766, 0.9359], ["O", 0.0242, 0.5591, 0.7405], ["O", 0.9669, 0.4976, 0.6461], ["Sn", 0.1432, 0.5177, 0.7162], ["O", 0.1616, 0.8299, 0.9594], ["O", 0.9687, 0.0354, 0.7512], ["O", 0.1646, 0.6679, 0.6884], ["O", 0.6132, 0.9904, 0.8105], ["Al", 0.5744, 0.4173, 0.8757], ["O", 0.434, 0.3287, 0.8179], ["Sn", 0.5016, 0.3107, 0.9387], ["O", 0.3661, 0.6643, 0.9613], ["Sn", 0.409, 0.5666, 0.7526], ["O", 0.1867, 0.4837, 0.9084], ["O", 0.5646, 0.7304, 0.8173], ["O", 0.4867, 0.8143, 0.6905], ["Sn", 0.1674, 0.4767, 0.8645], ["O", 0.1568, 0.1905, 0.6958], ["O", 0.6794, 0.0247, 0.7404], ["Sn", 0.8586, 0.0144, 0.9365], ["O", 0.7048, 0.4408, 0.8502], ["O", 0.2776, 0.0563, 0.808], ["O", 0.5022, 0.4688, 0.741], ["O", 0.6658, 0.8076, 0.6451], ["O", 0.9824, 0.8131, 0.692], ["O", 0.8333, 0.8699, 0.9062], ["Sn", 0.7272, 0.4472, 0.8016], ["O", 0.3172, 0.6765, 0.7393], ["Sn", 0.6514, 0.7594, 0.8841], ["Sn", 0.6706, 0.5164, 0.7189], ["O", 0.1658, 0.8147, 0.6446], ["O", 0.1139, 0.1944, 0.8047], ["O", 0.3817, 0.8673, 0.9112], ["O", 0.6832, 0.8708, 0.9622], ["O", 0.4763, 0.1369, 0.9158], ["O", 0.2825, 0.7965, 0.807], ["O", 0.6546, 0.5767, 0.8068], ["O", 0.1881, 0.3989, 0.7426], ["Sn", 0.3339, 0.335, 0.672], ["O", 0.3571, 0.6879, 0.6435], ["O", 0.5837, 0.8816, 0.8673], ["O", 0.6773, 0.3525, 0.9599], ["O", 0.3483, 0.6337, 0.8488], ["O", 0.4388, 0.9833, 0.7629], ["O", 0.8236, 0.6548, 0.9596], ["Sn", 0.6599, 0.1114, 0.7779], ["O", 0.8496, 0.1895, 0.6469], ["O", 0.797, 0.78, 0.8549], ["O", 0.5871, 0.2317, 0.7972], ["O", 0.577, 0.7691, 0.7472], ["O", 0.8512, 0.6857, 0.6431], ["O", 0.1712, 0.0014, 0.9045], ["Al", 0.2964, 0.2755, 0.7931], ["Sn", 0.8432, 0.5303, 0.9329], ["Sn", 0.51, 0.8422, 0.9409], ["O", 0.022, 0.1854, 0.9112], ["Sn", 0.9885, 0.2992, 0.8104], ["O", 0.0653, 0.8215, 0.8413], ["Sn", 0.4462, 0.5218, 0.8294], ["Sn", 0.4648, 0.1665, 0.8354], ["O", 0.1177, 0.8543, 0.7683], ["Sn", 0.4749, 0.885, 0.7298], ["Sn", 0.5011, 0.1643, 0.6742]]}, "definitions": "The barrier for holes is the channel's valence edge less the insulator's, and that for electrons is the insulator's conduction edge less the channel's. By our own rule, the glass's valence edge passes over one filled level for every 20 anions, which in oxides usually puts it 0.2 to 0.7 eV under the highest, and with nitrogen can put it further. Its conduction edge passes over up to as many empty levels that are spread over fewer than ten atoms.", "run_times": ["r²SCAN and HSE06 on the channel's crystal (4 atoms): 11 s on 16 vCPUs (Intel Xeon).", "melt, quench and vibrations of the glass with PET-MAD, 6 runs (112 atoms): 1,582 to 2,910 s each on 4 vCPUs (AMD EPYC, Intel Xeon).", "r²SCAN relaxation of the glass in the DFT code, 6 runs (112 atoms): 161 to 542 s each on 16 vCPUs (AMD EPYC).", "levels of the glass in the DFT code, once with HSE06 and twice with dielectric-dependent PBE0, 6 runs (112 atoms): 300 to 754 s each on 16 vCPUs (AMD EPYC, Intel Xeon).", "melt and quench of the insulator on the channel with PET-MAD, 10 runs (295 atoms): 721 to 1,666 s each on 16 vCPUs (AMD EPYC, Intel Xeon).", "r²SCAN relaxation of the stack in the DFT code, 10 runs (385 atoms): 382 to 827 s each on 16 vCPUs (AMD EPYC, Intel Xeon)."]}